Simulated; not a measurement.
{"formula": "LiTbSe2", "space_group": "R-3m", "property": "Bader charges", "method": {"name": "r²SCAN, with Bader's analysis of the density", "program": "our DFT code", "known_error": "In our tests on ten compounds of lanthanides with 4f in the core, our DFT code's charge on the lanthanide was 0.03 to 0.08 e higher than VASP's, and no other element's differed by more."}, "notes": ["A Bader charge is not an oxidation state: in a salt it's usually smaller, and in an alloy it also counts how the atoms share the space.", "Our own script averages the atoms' charges, and gives any maximum of the density on a bond between two like atoms of a non-metal or metalloid to those atoms.", "The remaining notes are on the crystal's structure and ground state.", "Tb is calculated as trivalent, with its 4f electrons held in the core, so their moment and levels are left out. Its PAW file is pslibrary's, regenerated with an added f projector that was set by agreement with VASP.", "The gap in r²SCAN is typically 20 to 30% too narrow, by our tests."], "caution": "The crystal's structure or ground state is in some doubt; see the notes after the results.", "values": {"mean_charges_e": {"Li": 0.91, "Tb": 1.88, "Se": -1.39}, "mean_basin_volumes_Å3": {"Li": 4.1, "Tb": 16.6, "Se": 36.3}}, "structure": {"cell": {"a": 4.074, "c": 19.484}, "sites": [["Li", "3a", 0, 0, 0], ["Tb", "3b", 0, 0, 0.5], ["Se", "6c", 0, 0, 0.2507]], "relaxed_in": "r²SCAN", "starting_structure": "a calculated one from the Materials Project"}, "ground_state": {"method": "r²SCAN", "program": "our DFT code", "energy_above_hull_meV_per_atom": 0, "magnetic_order_without_4f_moments": "none"}, "notes_on_the_results": {"notes": ["The remaining notes are on the crystal's structure and ground state.", "Learned potentials relaxed some other structures of this formula and put them higher, and DFT didn't calculate them, so one may still be lower."]}, "run_times": {"this_property": ["Our DFT code, r²SCAN single point with Bader charges (4 atoms, 500 k-points): 6 s on 4 vCPUs (AMD EPYC)."]}}